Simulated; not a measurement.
{"material": "amorphous SiO₂/largely crystalline HfO₂ with an oxide layer of 75% Pa and 25% V", "family": "dipole layers between amorphous silica and largely crystalline hafnia", "design": {"dopant": "V", "codopant": "Pa", "share": 75}, "added_cations_1e14_per_cm2": {"Pa": 5.44, "V": 1.81}, "method": "Learned potentials made this structure. NEP89 quenched the two films, and PET-MAD relaxed them, and then, with every mass set to 25 u, melted the middle of the stack at 5000 K, held it at 3200 K for 4.5 ps, cooled it to 1400 K in 9 ps and then to 100 K, and relaxed it. r²SCAN at 500 eV (PAW, Γ point, dipole correction) then relaxed it for up to 12 steps, towards 0.12 eV/Å. Atoms tagged 0 stayed where the potentials put them, and those tagged 2 moved as one body. The undoped stacks' and crystalline oxides' values were calculated beforehand in the DFT code, with the same PAW files. A threshold shift is the vacuum step of a blank, which is the same stack with a layer of HfO₂, less this stack's.", "check_against_measurements": "This method missed its check: for six elements, differences between mean shifts were 0.32 V off, where 0.25 was allowed and predicting no change gives 0.44. That supports a large change's direction, and not its size. The other quantities are unchecked. No measured shift was compared for Pa. No measured shift was compared for V.", "limits": "There is no silicon channel, gate metal or fixed charge, and the layer was put at the interface by hand. The potentials have no explicit long-range electrostatics. PET-MAD's energies favour large dipoles more than r²SCAN's do, so it probably exaggerates differences between layers. The slab's free faces can set its gap. The melt's height is fixed by an assumed volume for each oxide, which the added thickness mostly repeats.", "note": "This is one small glass. Its step scatters from glass to glass by 0.6 to 1.2 V, depending on the layer, so only the mean of many is a prediction. A state's shares are as the DFT code divides it among the atoms, and another division would give other shares.", "zero_of_the_shifts": "The blank only adds HfO₂ to HfO₂, which should shift nothing, yet its vacuum step lies 0.26 ± 0.05 V from that of the stack with no layer, for an unknown cause. So the zero of these shifts is unsure by about that much, and those from the blank were mostly more negative than the measured ones.", "threshold_shift_of_all_cells_V": {"mean": -0.267, "standard_error": 0.06, "cells": 127, "mean_from_the_stack_with_no_layer": -0.001}, "r2SCAN": {"vacuum_step_hafnia_less_silica_eV": -2.789, "slab_gap_eV": 2.307, "highest_filled_state_shares": {"O": 0.94, "Si": 0.03, "Hf": 0.0, "V": 0.0, "Pa": 0.03}, "lowest_empty_state_shares": {"O": 0.13, "Si": 0.0, "Hf": 0.01, "V": 0.02, "Pa": 0.84}, "threshold_shift_V": 2.041, "largest_force_left_eV_per_angstrom": 0.835, "dopants": {"Pa": {"effective_coordination_number": 5.68, "oxygen_bond_angstrom": 2.181, "share_of_its_oxygens_on_Si": 0.43, "share_of_its_oxygens_on_Hf": 0.5}, "V": {"effective_coordination_number": 3.82, "oxygen_bond_angstrom": 1.699, "share_of_its_oxygens_on_Si": 0.25, "share_of_its_oxygens_on_Hf": 0.62}}, "Si_O_Si_bridges": 40, "oxygens_on_one_Si": 16, "O_O_bonds": 0}, "structure_from_the_learned_potentials": {"cell_angstrom": [10.5, 10.5, 30.0], "elements": "O Si Si O Si Si O O O O O O O O Si Si O Si O O Si O Si O O O O O O O O O Si Si Si Si O Si O O O O O O O O O Si Si Si O O Si O Si Si Si O O Si O Si O O O O O O O O Si O O O O Hf O Hf Hf O O Hf O O Hf O O O O O O O O O Hf O O O O Hf Hf O Hf Hf Hf O O Hf O Hf O O Hf Hf Hf O Hf O Hf Hf O Hf O O O O O O O O O O O O Hf O O Hf O O Hf Hf O O O V O O O Pa Pa Pa O O O Pa O O Pa O O O O O O O O Pa O O V O", "tags": "0011110101001001111010101000011110000011100111111000010001011110000010012121122121112112222211121212122112222122222112121111111221211112222112121111111111111111111111111111", "positions_angstrom": [[3.792, 8.636, 7.802], [7.759, 6.128, 6.069], [8.775, 2.87, 9.377], [6.01, 9.836, 12.552], [0.547, 8.134, 9.171], [9.442, 9.146, 11.455], [2.529, 9.743, 5.873], [4.185, 5.195, 10.0], [0.84, 8.974, 7.676], [9.588, 7.328, 9.126], [9.82, 1.981, 8.204], [0.315, 0.647, 6.184], [9.833, 7.837, 12.38], [5.934, 2.507, 5.778], [5.158, 8.145, 8.543], [5.317, 0.496, 13.474], [8.578, 2.438, 14.348], [3.072, 1.423, 9.209], [3.736, 0.488, 13.165], [5.305, 6.587, 8.161], [0.172, 0.591, 13.267], [7.894, 6.068, 7.68], [6.535, 5.51, 13.257], [7.062, 10.428, 5.732], [7.095, 2.852, 9.652], [6.581, 5.103, 5.62], [7.075, 1.338, 7.93], [5.059, 8.904, 5.495], [7.426, 7.683, 5.66], [5.402, 8.552, 10.107], [2.709, 5.971, 12.474], [2.982, 0.481, 10.571], [4.439, 3.212, 13.24], [0.003, 4.905, 6.208], [1.467, 10.311, 6.957], [2.9, 5.617, 6.002], [6.392, 8.9, 7.8], [5.436, 4.038, 6.086], [5.24, 4.564, 13.667], [7.611, 4.734, 12.344], [6.284, 0.513, 10.353], [0.161, 3.307, 6.054], [8.515, 2.015, 5.882], [7.236, 5.779, 14.723], [9.42, 10.454, 12.436], [2.517, 2.923, 9.518], [3.49, 3.394, 11.969], [9.349, 1.688, 15.555], [6.134, 1.589, 9.178], [7.073, 1.446, 6.312], [10.377, 5.223, 7.806], [4.625, 1.343, 8.51], [3.629, 8.592, 6.166], [8.932, 4.53, 9.587], [6.535, 8.962, 6.161], [9.963, 1.967, 6.584], [4.356, 5.309, 8.425], [3.405, 8.726, 12.034], [9.2, 5.596, 5.486], [2.856, 10.234, 12.028], [0.067, 9.282, 10.275], [6.4, 9.534, 10.978], [9.982, 4.815, 14.237], [1.372, 5.433, 5.534], [4.016, 4.548, 5.415], [2.956, 5.472, 7.627], [5.168, 4.098, 7.701], [2.117, 0.875, 8.031], [9.343, 2.277, 10.755], [3.246, 7.139, 5.594], [9.157, 5.873, 8.659], [8.245, 1.202, 16.665], [4.222, 7.542, 24.585], [4.296, 6.469, 20.575], [0.724, 10.356, 24.54], [6.016, 10.285, 20.513], [4.162, 9.17, 20.926], [0.724, 3.736, 23.05], [4.224, 8.988, 23.063], [7.554, 6.47, 20.071], [5.976, 5.151, 22.569], [2.472, 5.42, 20.463], [4.464, 9.343, 17.328], [5.635, 2.068, 13.162], [4.223, 3.735, 23.053], [2.332, 6.784, 18.904], [0.382, 4.91, 11.77], [5.976, 10.401, 22.579], [0.723, 5.101, 24.526], [7.721, 10.355, 24.54], [7.726, 5.102, 24.526], [2.474, 5.15, 22.57], [9.412, 4.144, 18.673], [5.276, 6.497, 18.159], [4.126, 2.667, 19.081], [7.721, 2.298, 24.581], [0.449, 2.156, 12.938], [7.721, 7.542, 24.584], [9.924, 1.527, 19.193], [5.973, 6.397, 24.156], [7.832, 7.899, 18.602], [4.222, 2.296, 24.584], [0.724, 8.989, 23.066], [4.125, 7.898, 19.02], [2.609, 10.492, 20.482], [2.474, 2.621, 22.768], [9.474, 7.875, 22.774], [7.724, 8.988, 23.064], [9.472, 10.401, 22.584], [5.964, 5.211, 20.401], [5.973, 7.874, 22.773], [2.473, 10.402, 22.581], [9.473, 6.396, 24.156], [9.472, 1.154, 24.165], [2.473, 6.397, 24.156], [1.743, 4.398, 16.317], [9.419, 5.34, 20.378], [0.724, 2.298, 24.58], [9.318, 0.014, 20.423], [5.973, 1.15, 24.162], [6.046, 8.718, 19.334], [0.711, 7.953, 19.357], [5.662, 1.289, 17.838], [7.518, 3.99, 16.749], [0.671, 4.069, 20.737], [5.905, 3.699, 19.01], [10.199, 2.729, 16.524], [9.472, 2.622, 22.77], [4.228, 10.354, 24.537], [2.375, 9.252, 18.972], [4.224, 5.101, 24.526], [9.451, 9.181, 18.938], [0.688, 9.526, 20.891], [2.636, 4.161, 18.894], [3.99, 7.305, 13.26], [9.474, 5.15, 22.568], [5.972, 2.622, 22.769], [7.722, 3.737, 23.051], [2.474, 7.876, 22.773], [4.168, 3.9, 20.897], [5.743, 5.961, 16.265], [2.473, 1.152, 24.163], [7.762, 4.089, 20.936], [0.724, 7.542, 24.584], [4.537, 4.341, 16.546], [5.721, 10.286, 16.788], [0.665, 6.644, 20.85], [10.195, 6.906, 15.653], [1.583, 7.031, 9.739], [2.265, 4.745, 10.723], [9.304, 3.454, 12.545], [0.817, 2.974, 18.473], [1.4, 10.194, 12.742], [9.725, 6.693, 18.706], [7.073, 9.383, 17.141], [0.63, 6.641, 13.501], [7.912, 8.979, 10.918], [2.109, 1.732, 19.69], [7.692, 2.505, 18.241], [3.413, 2.917, 14.507], [2.109, 7.595, 14.321], [5.824, 6.791, 12.594], [7.805, 9.275, 21.018], [4.708, 7.12, 15.162], [5.6, 0.138, 15.043], [2.977, 2.22, 17.3], [4.452, 1.101, 20.293], [9.129, 5.35, 16.198], [7.512, 1.09, 19.982], [10.308, 0.546, 14.877], [3.124, 3.505, 16.113], [7.612, 6.724, 17.026]]}, "structure_after_r2SCAN": {"cell_angstrom": [10.5, 10.5, 30.0], "elements": "O Si Si O Si Si O O O O O O O O Si Si O Si O O Si O Si O O O O O O O O O Si Si Si Si O Si O O O O O O O O O Si Si Si O O Si O Si Si Si O O Si O Si O O O O O O O O Si O O O O Hf O Hf Hf O O Hf O O Hf O O O O O O O O O Hf O O O O Hf Hf O Hf Hf Hf O O Hf O Hf O O Hf Hf Hf O Hf O Hf Hf O Hf O O O O O O O O O O O O Hf O O Hf O O Hf Hf O O O V O O O Pa Pa Pa O O O Pa O O Pa O O O O O O O O Pa O O V O", "tags": "0011110101001001111010101000011110000011100111111000010001011110000010012121122121112112222211121212122112222122222112121111111221211112222112121111111111111111111111111111", "positions_angstrom": [[3.792, 8.636, 7.802], [7.759, 6.128, 6.069], [8.759, 2.829, 9.323], [5.932, 9.833, 12.48], [0.522, 8.171, 9.148], [9.437, 9.148, 11.458], [2.529, 9.743, 5.873], [4.121, 5.274, 9.996], [0.84, 8.974, 7.676], [9.591, 7.316, 9.149], [9.82, 1.981, 8.204], [0.315, 0.647, 6.184], [9.904, 7.906, 12.407], [5.934, 2.507, 5.778], [5.158, 8.145, 8.543], [5.228, 0.606, 13.21], [8.261, 2.725, 14.056], [3.057, 1.562, 9.135], [3.649, 0.356, 13.17], [5.305, 6.587, 8.161], [-0.047, 0.787, 13.193], [7.894, 6.068, 7.68], [6.359, 5.67, 12.946], [7.062, 10.428, 5.732], [7.079, 2.864, 9.629], [6.581, 5.103, 5.62], [7.075, 1.338, 7.93], [5.059, 8.904, 5.495], [7.426, 7.683, 5.66], [5.379, 8.548, 10.098], [2.625, 6.133, 12.351], [2.914, 0.806, 10.59], [4.328, 3.302, 12.881], [0.003, 4.905, 6.208], [1.467, 10.311, 6.957], [2.9, 5.617, 6.002], [6.392, 8.9, 7.8], [5.436, 4.038, 6.086], [5.182, 4.588, 13.357], [7.481, 4.981, 12.036], [6.353, 0.481, 10.307], [0.161, 3.307, 6.054], [8.515, 2.015, 5.882], [6.995, 6.015, 14.435], [9.303, 10.518, 12.346], [2.542, 3.098, 9.29], [3.215, 3.531, 11.793], [9.018, 2.035, 15.298], [6.129, 1.577, 9.169], [7.073, 1.446, 6.312], [10.377, 5.223, 7.806], [4.625, 1.343, 8.51], [3.629, 8.592, 6.166], [8.948, 4.508, 9.584], [6.535, 8.962, 6.161], [9.963, 1.967, 6.584], [4.356, 5.309, 8.425], [3.093, 8.893, 11.669], [9.2, 5.596, 5.486], [2.677, 10.41, 11.926], [0.054, 9.304, 10.258], [6.416, 9.5, 10.929], [9.613, 5.134, 13.994], [1.372, 5.433, 5.534], [4.016, 4.548, 5.415], [2.956, 5.472, 7.627], [5.168, 4.098, 7.701], [2.117, 0.875, 8.031], [9.317, 2.272, 10.717], [3.246, 7.139, 5.594], [9.157, 5.873, 8.659], [7.94, 1.689, 16.489], [3.832, 8.038, 24.004], [3.848, 7.02, 20.125], [0.334, 10.852, 23.959], [5.614, 10.843, 19.838], [3.808, 9.67, 20.331], [0.334, 4.233, 22.469], [3.834, 9.484, 22.482], [7.188, 6.953, 19.664], [5.586, 5.648, 21.987], [2.069, 5.945, 19.904], [4.259, 9.601, 16.696], [5.411, 2.101, 12.594], [3.833, 4.232, 22.471], [1.979, 7.272, 18.313], [0.359, 5.016, 11.704], [5.586, 10.898, 21.997], [0.333, 5.598, 23.944], [7.331, 10.852, 23.958], [7.336, 5.599, 23.944], [2.084, 5.646, 21.988], [9.076, 4.658, 18.136], [4.92, 6.714, 17.896], [3.674, 3.205, 18.596], [7.331, 2.794, 24.0], [0.187, 2.375, 12.945], [7.331, 8.039, 24.003], [9.494, 2.06, 18.793], [5.582, 6.894, 23.574], [7.534, 8.39, 18.186], [3.831, 2.792, 24.002], [0.334, 9.486, 22.484], [3.762, 8.363, 18.474], [2.248, 10.964, 19.935], [2.084, 3.118, 22.187], [9.084, 8.371, 22.192], [7.333, 9.485, 22.483], [9.082, 10.898, 22.002], [5.511, 5.782, 19.796], [5.582, 8.371, 22.191], [2.083, 10.899, 22.0], [9.082, 6.893, 23.574], [9.082, 1.651, 23.583], [2.083, 6.894, 23.574], [1.731, 4.832, 15.252], [9.026, 5.847, 19.847], [0.333, 2.794, 23.999], [8.952, 0.454, 19.911], [5.583, 1.647, 23.581], [5.67, 9.172, 18.762], [0.372, 8.453, 18.764], [5.508, 1.388, 17.746], [7.064, 4.396, 16.479], [0.287, 4.556, 20.202], [5.494, 4.078, 18.616], [9.959, 3.154, 16.118], [9.082, 3.119, 22.188], [3.837, 10.85, 23.956], [2.052, 9.754, 18.388], [3.834, 5.598, 23.944], [9.152, 9.692, 18.376], [0.338, 9.979, 20.329], [2.182, 4.68, 18.314], [3.808, 7.595, 12.975], [9.084, 5.646, 21.987], [5.581, 3.119, 22.188], [7.332, 4.233, 22.47], [2.084, 8.372, 22.192], [3.707, 4.442, 20.321], [5.489, 6.078, 15.996], [2.083, 1.649, 23.582], [7.423, 4.514, 20.304], [0.333, 8.039, 24.003], [4.218, 4.45, 16.331], [5.583, 10.578, 16.435], [0.323, 7.156, 20.281], [10.098, 7.103, 15.475], [1.573, 7.036, 9.654], [2.133, 4.919, 10.503], [9.164, 3.692, 12.297], [0.436, 3.399, 18.067], [1.27, 10.524, 12.71], [9.334, 7.189, 18.236], [6.964, 9.675, 16.621], [0.71, 6.646, 13.518], [7.91, 8.904, 10.919], [1.693, 2.248, 19.306], [7.332, 3.008, 18.035], [3.454, 2.895, 14.229], [2.042, 7.943, 14.08], [5.606, 6.932, 12.331], [7.428, 9.707, 20.386], [4.486, 7.206, 14.89], [5.636, 0.644, 14.795], [2.452, 2.589, 16.879], [4.011, 1.634, 19.827], [8.746, 5.727, 15.859], [7.206, 1.627, 19.751], [9.935, 0.777, 14.781], [2.878, 3.711, 15.584], [7.226, 7.074, 16.708]]}, "run_times": ["melt and quench of 2 cells with the learned potential PET-MAD, 64 runs (172 atoms): 1,989 to 6,439 s each on 4 vCPUs (AMD EPYC, Intel Xeon).", "r²SCAN relaxation, 128 runs (172 atoms): 423 to 2,079 s each on 16 vCPUs (AMD EPYC, Intel Xeon).", "HSE06 single point, 4 runs (172 atoms): 623 to 1,666 s each on 16 vCPUs (AMD EPYC, Intel Xeon)."]}